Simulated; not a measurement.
{"material": "amorphous ZrO₂", "defect": "S in place of O", "method": "These results are calculated by density functional theory, in the hybrid HSE06 unless a key names another functional. The film is modelled by 6 periodic cells, with no surface, which were chosen from 12 for a low energy and a wide gap. First the learned potential PET-MAD-S 1.6 quenched them from the melt at about 70 K/ps, with springs to keep hot anions from pairing. r²SCAN then aged each by keeping whichever of over 100 local disturbances lowered it, and r²SCAN+rVV10 relaxed it to zero stress. Plain r²SCAN then relaxed its atoms once more. Each site is a random O atom of a cell. The film only relaxes about the defect, and isn't melted or annealed with it, so an impurity that was there during growth may be bonded otherwise. Our plane-wave PAW DFT code relaxed each charge at fixed volume and spin, first in r²SCAN (500 eV) from distorted starts and from the neighbouring charges' structures, and then in HSE06 (450 eV) from the best of those, at Γ. Spin–orbit coupling and zero-point motion are left out. Charged cells have Kumagai and Oba's correction, and vertical levels that of Gake et al., both in our own code, with the film's dielectric constants from perturbation theory in r²SCAN, at Γ in one to three of its cells.", "known_error": "In our tests, mostly on vacancies, H and main-group guests in oxides and nitrides, a site's thermodynamic level in HSE06 moved by 0.05 eV in VASP at the same structures (root mean square), by 0.2 in a cell four times as large, and by 0.2 with 60% more starts, which moved a mean of six sites by 0.1. Most hardly moved, and a few by 1 eV or more. Those starts moved HSE06's vertical levels by 0.4 eV, and formation energies in both HSE06 and r²SCAN by 0.2, apart from two sites in Si₃N₄. Where we compared them, HSE06's gaps of such cells lay from about 1.5 eV under measured ones (SiO₂ and AlN) to about 1 over (Nb₂O₅), so whether a level near an edge is in a real film's gap isn't settled.", "check_against_measurements": "In HSE06, eleven vertical levels in amorphous oxides were 0.9 eV from measured absorption, photoemission and detrapping energies (root mean square), which misses our bar of 0.6, though an absorption also has the attraction that these leave out. The error in a change was 1.2 eV, against 2.1 for predicting none. HSE06's thermodynamic levels in two silicate glasses failed against redox potentials in melts: under 80% of pairs were in order, and changes were worse than predicting none. A melt compensates each charge and these cells don't, and the errors follow the defect's charge, by about 1 eV for each unit.", "definitions": "A level is the Fermi level at which two relaxed charges are equal in energy, whatever barrier lies between them. A vertical level keeps the atoms of its first charge, and has no attraction between electron and hole. Each method's edges are its own highest filled and lowest empty levels of the same cell with nothing added. They can be tail states, and they and the film's own traps can lie on the miscoordinated atoms that a fast quench leaves. U is the level at which a charge gains an electron less that at which it loses one. It is given only at sites where every carrier is on or beside the defect, so its mean needn't be the difference of the mean levels. A carrier counts as spread if under about half of it lies in a sphere of 15 atoms' volume. So small a cell can't hold a shallow, hydrogen-like state. A state with no unpaired electron is spin-restricted. Each method has its own state of each charge, which is the lowest that it found, except that one with a spread carrier has to be 0.7 eV lower to count, and one with a carrier trapped elsewhere 0.5 eV. Charges that weren't tried can be lower, as the film itself can trap further carriers. A bond is any contact within 0.45 Å of the covalent radii's sum that no third atom bridges at over 80°. Formation energies have the Fermi level at the method's own valence edge, and exchange atoms with orthorhombic S₈ and O₂ molecules. They leave out what the glass itself gained, where undoing the defect shows a gain. An atom's spin or share is that in its Voronoi cell.", "charges_tried": ["+2", "+1", "0", "−1"], "site": "5 of 6", "place_angstrom": [0.31, 8.46, 8.47], "bonds_of_the_O_that_was_there_in_r2scan": "Zr at 2.05, Zr at 2.05, Zr at 2.24 Å", "the_host_cells_atoms_by_number_of_bonds_in_r2scan": {"O": {"2": 2, "3": 42, "4": 27, "5": 1}, "Zr": {"5": 1, "6": 13, "7": 16, "8": 6}}, "structure_before_relaxing_made_from_the_r2scan_host": {"lattice_angstrom": [[11.204, 0.225, 0.148], [0.222, 10.818, -0.21], [0.147, -0.21, 11.094]], "positions_angstrom": {"O1": [10.89, 10.2, 6.5], "O2": [0.36, 4.47, 8.98], "O3": [2.7, 1.7, 4.26], "O4": [1.97, 10.28, 7.81], "O5": [10.08, 2.82, 10.54], "O6": [5.48, 2.83, 4.78], "O7": [5.04, 0.45, 3.21], "O8": [6.17, 8.89, 4.09], "O9": [1.92, 9.09, 10.5], "O10": [4.14, 3.15, 9.76], "O11": [0.84, 1.11, 2.37], "O12": [7.77, 1.85, 2.73], "O13": [2.63, 1.55, 0.39], "O14": [1.19, 3.8, 0.32], "O15": [4.67, 7.08, 9.78], "O16": [3.24, 2.9, 6.46], "O17": [1.28, 7.68, 4.29], "O18": [2.52, 5.21, 7.84], "O19": [7.47, 0.06, 6.06], "O20": [2.7, 5.44, 1.47], "O21": [10.28, 1.81, 4.56], "O22": [6.87, 7.38, 0.7], "O23": [0.3, 4.13, 6.04], "O24": [10.19, 2.56, 7.76], "O25": [10.8, 9.93, 1.43], "O26": [4.38, 7.54, 1.71], "O27": [7.12, 6.85, 3.22], "O28": [11.03, 7.25, 10.78], "O29": [4.79, 0.23, 5.97], "O30": [9.69, 4.94, 4.52], "O31": [9.7, 10.87, 9.05], "O32": [9.7, 5.46, 0.85], "O33": [10.07, 2.91, 2.05], "O34": [9.14, 7.84, 1.9], "O35": [2.51, 10.11, 5.38], "O36": [2.15, 5.13, 4.26], "O37": [9.0, 8.88, 10.55], "O38": [9.23, 0.97, 0.76], "O39": [6.36, 2.26, 7.9], "O40": [8.51, 8.19, 6.68], "O41": [6.8, 10.05, 9.03], "O42": [8.43, 10.26, 3.4], "O43": [9.81, 7.74, 4.38], "O44": [4.18, 0.34, 8.48], "O45": [7.2, 5.64, 5.64], "O46": [0.42, 6.78, 6.59], "O47": [3.89, 7.79, 4.62], "O48": [4.35, 9.53, 10.66], "O49": [1.83, 1.82, 8.64], "O50": [10.95, 10.18, 3.94], "O51": [1.6, 7.66, 1.62], "O52": [2.91, 10.03, 2.82], "O53": [8.48, 4.42, 7.31], "O54": [7.82, 2.66, 5.45], "O55": [4.72, 5.53, 3.45], "O56": [4.66, 5.13, 5.95], "O57": [5.74, 7.42, 6.9], "O58": [7.32, 7.23, 9.29], "O59": [0.99, 1.46, 6.32], "O60": [2.79, 7.69, 7.61], "O61": [0.53, 0.34, 10.2], "O62": [7.14, 1.96, 10.75], "O63": [6.81, 9.99, 0.74], "O64": [9.6, 6.25, 8.82], "O65": [7.54, 4.67, 2.09], "O66": [2.15, 6.25, 10.26], "O67": [5.98, 4.94, 8.21], "O68": [3.77, 3.03, 2.38], "O69": [11.19, 6.23, 2.79], "O70": [7.97, 4.44, 10.28], "O71": [5.27, 4.54, 0.44], "Zr72": [6.42, 3.89, 6.37], "Zr73": [3.07, 7.94, 0.08], "Zr74": [6.74, 1.24, 4.27], "Zr75": [5.82, 5.89, 1.76], "Zr76": [6.13, 8.51, 10.31], "Zr77": [9.62, 4.12, 9.04], "Zr78": [8.42, 3.24, 0.89], "Zr79": [3.2, 1.03, 2.34], "Zr80": [0.26, 2.06, 0.53], "Zr81": [7.96, 0.06, 10.62], "Zr82": [11.11, 0.8, 8.26], "Zr83": [11.08, 8.49, 2.81], "Zr84": [0.84, 6.49, 8.65], "Zr85": [8.92, 6.85, 10.73], "Zr86": [10.99, 9.47, 10.43], "Zr87": [6.07, 3.49, 9.68], "Zr88": [9.68, 0.8, 2.75], "Zr89": [4.27, 6.28, 7.85], "Zr90": [3.67, 3.69, 4.51], "Zr91": [6.09, 0.3, 7.6], "Zr92": [0.67, 5.75, 0.69], "Zr93": [7.34, 8.83, 2.36], "Zr94": [0.93, 0.61, 4.47], "Zr95": [1.55, 3.49, 7.53], "Zr96": [9.26, 9.5, 5.44], "Zr97": [7.84, 6.55, 7.5], "Zr98": [3.29, 3.73, 0.51], "Zr99": [2.96, 0.88, 6.88], "Zr100": [2.69, -0.08, 9.9], "Zr101": [9.7, 3.31, 5.79], "Zr102": [1.42, 8.63, 6.53], "Zr103": [9.01, 5.92, 2.86], "Zr104": [5.75, 6.85, 4.9], "Zr105": [2.85, 6.77, 3.14], "Zr106": [4.32, 9.78, 4.24], "Zr107": [0.25, 5.83, 4.84], "S108": [0.31, 8.46, 8.47]}}, "gap_in_hse06_ev": 5.26, "gap_in_r2scan_ev": 4.09, "levels": [{"charges": "+2/+1", "above_valence_edge_in_hse06_ev": 3.1, "below_conduction_edge_in_hse06_ev": 2.16, "above_valence_edge_in_r2scan_ev": 2.22}, {"charges": "+1/0", "above_valence_edge_in_hse06_ev": 2.02, "below_conduction_edge_in_hse06_ev": 3.24, "above_valence_edge_in_r2scan_ev": 1.27}, {"charges": "0/−1", "above_valence_edge_in_hse06_ev": 4.87, "below_conduction_edge_in_hse06_ev": 0.39, "above_valence_edge_in_r2scan_ev": 3.99, "notes_on_hse06": ["Here the spin changes on the atoms beside the S, and hardly on the S itself."]}, {"charges": "+2/0", "above_valence_edge_in_hse06_ev": 2.56, "below_conduction_edge_in_hse06_ev": 2.7, "above_valence_edge_in_r2scan_ev": 1.75}], "vertical_levels": [{"from_charge": "+2", "to_charge": "+1", "above_valence_edge_in_hse06_ev": 5.01, "below_conduction_edge_in_hse06_ev": 0.25}, {"from_charge": "+1", "to_charge": "+2", "above_valence_edge_in_hse06_ev": 0.83, "below_conduction_edge_in_hse06_ev": 4.43}, {"from_charge": "+1", "to_charge": "0", "above_valence_edge_in_hse06_ev": 3.62, "below_conduction_edge_in_hse06_ev": 1.64}, {"from_charge": "0", "to_charge": "+1", "above_valence_edge_in_hse06_ev": 0.65, "below_conduction_edge_in_hse06_ev": 4.61}, {"from_charge": "−1", "to_charge": "0", "above_valence_edge_in_hse06_ev": 3.82, "below_conduction_edge_in_hse06_ev": 1.44}], "u_by_charge_in_hse06_ev": {"+1": -1.09, "0": 2.86}, "states_in_hse06": [{"charge": "+2", "unpaired_electrons": 0, "carriers": "on or beside the defect", "lowest_of_the_charges_tried_at_fermi_levels": "below 2.56 eV", "formation_energy_in_r2scan_ev": 0.63, "correction_included_in_hse06_ev": 0.49, "bonds_of_the_added_S": "O at 1.70, Zr at 2.69, Zr at 2.73 Å", "new_bonds_between_anions": ["O1–S108 at 1.70 Å"], "unpaired_electrons_tried_in_either_method": [0, 2], "starts": {"HSE06": 1, "r²SCAN": 12}, "largest_force_ev_per_angstrom": 0.023, "relaxed_positions_of_atoms_that_moved_over_0.15_angstrom": {"O1": [10.85, 9.71, 6.83], "O23": [0.4, 4.02, 5.9], "O24": [10.43, 2.72, 7.77], "O25": [10.91, 10.01, 1.76], "O28": [11.08, 7.4, 10.61], "O31": [9.4, 11.35, 8.76], "O32": [9.74, 5.64, 0.77], "O37": [9.15, 9.04, 10.56], "O38": [9.37, 0.84, 0.72], "O40": [8.32, 8.11, 6.57], "O46": [0.55, 6.71, 6.53], "O50": [10.97, 10.1, 4.3], "O58": [7.36, 7.38, 9.3], "O59": [0.9, 1.21, 6.32], "O60": [2.72, 7.6, 7.71], "Zr83": [11.12, 8.47, 3.01], "Zr84": [0.99, 6.45, 8.59], "Zr85": [8.97, 7.0, 10.69], "Zr86": [11.08, 9.61, 10.91], "Zr96": [9.12, 9.42, 5.4], "Zr102": [1.67, 8.51, 6.35], "S108": [-0.5, 8.66, 8.16]}}, {"charge": "+1", "unpaired_electrons": 1, "carriers": "on or beside the defect", "formation_energy_in_r2scan_ev": 2.85, "correction_included_in_hse06_ev": 0.17, "bonds_of_the_added_S": "Zr at 2.59, Zr at 2.64, Zr at 2.65, Zr at 2.80 Å", "atoms_with_most_spin": [{"atom": "S108", "spin": 0.47}, {"atom": "O1", "spin": 0.36, "from_the_added_atom_angstrom": 2.2, "bonds": "Zr at 2.12, Zr at 2.21, Zr at 2.32 Å"}], "unpaired_electrons_tried_in_either_method": [1], "starts": {"HSE06": 1, "r²SCAN": 12}, "largest_force_ev_per_angstrom": 0.023, "relaxed_positions_of_atoms_that_moved_over_0.15_angstrom": {"O9": [1.89, 9.01, 10.34], "O23": [0.37, 4.04, 5.9], "O24": [10.38, 2.69, 7.75], "O25": [10.89, 9.96, 1.62], "O31": [9.4, 11.33, 8.81], "O37": [9.11, 9.0, 10.56], "O38": [9.34, 0.87, 0.72], "O40": [8.32, 8.13, 6.55], "O46": [0.57, 6.69, 6.53], "O60": [2.7, 7.61, 7.7], "Zr84": [0.99, 6.43, 8.61], "Zr86": [11.07, 9.56, 10.79], "Zr102": [1.57, 8.55, 6.39], "S108": [-0.4, 8.63, 8.16]}}, {"charge": "0", "unpaired_electrons": 0, "lowest_of_the_charges_tried_at_fermi_levels": "above 2.56 eV and below 4.87 eV", "formation_energy_in_r2scan_ev": 4.13, "bonds_of_the_added_S": "Zr at 2.53, Zr at 2.54, Zr at 2.58, Zr at 2.80 Å", "unpaired_electrons_tried_in_either_method": [0], "starts": {"HSE06": 1, "r²SCAN": 9}, "largest_force_ev_per_angstrom": 0.019, "relaxed_positions_of_atoms_that_moved_over_0.15_angstrom": {"O1": [10.97, 10.52, 6.22], "O9": [1.91, 8.99, 10.3], "O10": [4.16, 3.02, 9.87], "O24": [10.32, 2.7, 7.75], "O31": [9.4, 11.3, 8.81], "O40": [8.38, 8.19, 6.55], "O46": [0.64, 6.67, 6.54], "O52": [3.06, 9.93, 2.7], "Zr84": [1.0, 6.46, 8.63], "Zr86": [11.09, 9.5, 10.67], "Zr94": [0.78, 0.63, 4.62], "Zr102": [1.58, 8.57, 6.4], "S108": [-0.31, 8.61, 8.08]}}, {"charge": "−1", "unpaired_electrons": 1, "carriers": "on or beside the defect", "lowest_of_the_charges_tried_at_fermi_levels": "above 4.87 eV", "formation_energy_in_r2scan_ev": 8.11, "correction_included_in_hse06_ev": -0.04, "bonds_of_the_added_S": "Zr at 2.52, Zr at 2.56, Zr at 2.65, Zr at 2.79, Zr at 3.04 Å", "atoms_with_most_spin": [{"atom": "Zr102", "spin": 0.37, "from_the_added_atom_angstrom": 2.5, "bonds": "O at 2.10, O at 2.15, O at 2.21, O at 2.27, O at 2.31, O at 2.38, S at 2.52 Å"}, {"atom": "Zr96", "spin": 0.28, "from_the_added_atom_angstrom": 3.0, "bonds": "O at 1.98, O at 2.15, O at 2.16, O at 2.25, O at 2.35, O at 2.44, S at 3.04 Å"}], "unpaired_electrons_tried_in_either_method": [1], "starts": {"HSE06": 1, "r²SCAN": 11}, "largest_force_ev_per_angstrom": 0.02, "relaxed_positions_of_atoms_that_moved_over_0.15_angstrom": {"O1": [11.03, 10.66, 6.22], "O9": [1.9, 8.98, 10.24], "O10": [4.16, 3.01, 9.87], "O23": [0.35, 4.06, 5.9], "O24": [10.34, 2.73, 7.75], "O31": [9.38, 11.38, 8.84], "O37": [9.08, 9.01, 10.57], "O40": [8.36, 8.07, 6.5], "O46": [0.55, 6.63, 6.53], "O52": [3.07, 9.94, 2.69], "O60": [2.63, 7.64, 7.66], "Zr84": [0.99, 6.52, 8.56], "Zr86": [11.09, 9.5, 10.67], "Zr94": [0.79, 0.66, 4.63], "Zr96": [9.41, 9.43, 5.53], "Zr102": [1.39, 8.66, 6.31], "S108": [-0.44, 8.68, 8.04]}}]}